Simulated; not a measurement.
{"formula": "TlMo2O2Cl7", "space_group": "Pmmn", "property": "dielectric response", "method": {"name": "r²SCAN+U+rVV10 (U = 2.7 eV on Mo) finite displacements for the vibrations and the Born charges, by forces and Berry phases, and HSE06 perturbation theory for the electronic permittivity, at 0 K, in its magnetic order and averaged over that order's domains", "program": "dft", "known_error": "In our tests of this method on magnetic insulators in which HSE06 gave a value, most of them with a U, the electronic permittivity was typically 5% from the measured one (12 crystals, whose mean errors reached 10%), and the static one typically 7% (15, many measured at room temperature, whose mean errors reached 21%), but no tested crystal was made of layers or chains or had a moment on a 4d or 5d metal."}, "notes": ["Perturbation theory here doesn't take r²SCAN with spin, so the electronic permittivity is HSE06's, on the same structure.", "The indices and the reflectance, at normal incidence, hold well below the gap and above the vibrations, and the polarisability is by Clausius and Mossotti's relation. A single permittivity is a mean over directions, and the single index and the reflectance follow from the mean electronic permittivity. The principal indices are listed lowest first, and the birefringence is their spread.", "Tensors have x along a and y in the plane of a and b, and a Born tensor is that of the atom at its site's listed position, with a row for each direction of the field. An element's sites are numbered in the structure's order.", "The listed frequencies are harmonic, at Γ and transverse, with each degenerate set given once. Stability away from Γ wasn't calculated.", "The values leave out spin–orbit coupling.", "The remaining notes are on the crystal's structure and ground state.", "r²SCAN+U+rVV10 can choose the wrong magnetic order, or give one to a crystal that really has none.", "A U can give moments to a compound with one d electron that really has none, as it does the metal SrVO₃, and VO₂, whose ions really pair."], "caution": "The crystal's structure or ground state is in some doubt; see the notes after the results.", "values": {"static_permittivity": 7.55, "electronic_permittivity": 3.51, "ionic_permittivity": 4.04, "refractive_index": 1.87, "principal_refractive_indices": [1.843, 1.873, 1.908], "birefringence": 0.065, "reflectance_below_the_gap": 0.093, "electronic_polarisability_Å3_per_formula_unit": 31.5, "static_permittivity_tensor": [[8.47, 0, 0], [0, 8.7, 0], [0, 0, 5.49]], "electronic_permittivity_tensor": [[3.51, 0, 0], [0, 3.64, 0], [0, 0, 3.39]], "born_charges_e": [{"site": "Tl", "mean": 1.8, "tensor": [[1.91, 0, 0], [0, 1.72, 0], [0, 0, 1.77]]}, {"site": "Mo", "mean": 3.6, "tensor": [[3.25, 0, 0], [0, 3.86, -0.23], [0, -0.12, 3.7]]}, {"site": "O", "mean": -1.1, "tensor": [[-0.61, 0, 0], [0, -0.8, 0.69], [0, 0.6, -1.91]]}, {"site": "Cl1", "mean": -1.21, "tensor": [[-0.98, 0, 0], [0, -1.28, 0], [0, 0, -1.36]]}, {"site": "Cl2", "mean": -0.91, "tensor": [[-0.92, 0, 0.3], [0, -1.33, 0], [0.35, 0, -0.49]]}, {"site": "Cl3", "mean": -0.94, "tensor": [[-1.1, 0.37, 0.46], [0.45, -0.97, -0.58], [0.4, -0.4, -0.75]]}], "infrared_active_frequencies_cm-1": [27, 33, 38, 52, 64, 82, 93, 97, 111, 134, 161, 171, 186, 186, 190, 210, 220, 247, 248, 273, 281, 315, 356, 360, 383, 1025, 1034], "permittivity_that_each_adds": [0.91, 1.25, 0.31, 0.45, 0.05, 0.02, 0.0, 0.01, 0.03, 0.0, 0.04, 0.02, 0.04, 0.07, 0.02, 0.04, 0.08, 0.0, 0.09, 0.01, 0.2, 0.0, 0.18, 0.09, 0.07, 0.01, 0.04], "other_optical_frequencies_cm-1": [28, 30, 34, 39, 46, 53, 54, 65, 70, 74, 83, 88, 99, 108, 111, 115, 119, 129, 130, 163, 164, 176, 187, 190, 203, 205, 209, 212, 240, 245, 255, 262, 283, 285, 310, 337, 347, 360, 368, 385, 1030, 1036], "highest_polar_longitudinal_frequency_cm-1": 1050}, "structure": {"origin_choice": 2, "cell": {"a": 6.894, "b": 9.517, "c": 8.813}, "sites": [["Tl", "2a", 0.25, 0.25, 0.0502], ["Mo", "4e", 0.25, 0.5659, 0.6777], ["O", "4e", 0.25, 0.0075, 0.5076], ["Cl", "2b", 0.25, 0.75, 0.9076], ["Cl", "4f", 0.5097, 0.25, 0.3996], ["Cl", "8g", 0.0085, 0.0559, 0.8061]], "relaxed_in": "r²SCAN+U+rVV10 (U = 2.7 eV on Mo)", "starting_structure": "a calculated one from the Materials Project"}, "ground_state": {"method": "r²SCAN+U+rVV10", "program": "dft", "energy_above_hull_meV_per_atom": 34, "magnetic_order": "antiferromagnetic"}, "notes_on_the_results": {"notes": ["Light that passes straight through the layers has indices of 1.873 and 1.908, which differ by 0.035.", "For a field straight across the layers the static permittivity is 5.49. Of the 4.04 that the ions add to the mean permittivity, 1.25 comes from the vibration at 33 cm⁻¹ (kinetic energy 67% Tl, 15% Cl and 14% Mo), 0.91 from that at 27 cm⁻¹ (48% Tl, 34% Cl and 15% Mo) and 0.45 from that at 52 cm⁻¹ (69% Tl, 15% Cl and 13% Mo). The polar vibrations' mean frequency, weighted by what each adds and taken over inverse squares, is 38 cm⁻¹.", "The lowest optical vibration's kinetic energy is 48% Tl, 34% Cl and 15% Mo, and the highest one's 86% O and 14% Mo.", "The structure's symmetry forbids piezoelectricity.", "For comparison, the crystal was relaxed again and calculated wholly in PBEsol, with a U of 4.38 eV on Mo, without dispersion forces. Its volume there is 10.0% larger. Its gap on the k-mesh is then 2.22 eV. That gives a mean electronic permittivity of 3.40 and no firm static one, with the lowest vibration at 14 cm⁻¹. That relaxation, and any run in PBEsol with phonons or Berry phases, count in this record's times, but not in its values.", "The remaining notes are on the crystal's structure and ground state.", "A U works against bonds between atoms of Mo or W, and favours moments in their place. In this crystal, atoms of Mo or W have moments, and their polyhedra share edges or faces. Not all such neighbours really bond. But if these do, their moments, their couplings and the gap may be false, and a form with shorter bonds may be more stable. An oxide may also seem much more stable than it is: of 36 with such moments, the U lowered the energy above the hull in 28, and by over 100 meV per atom in 11.", "The gap in r²SCAN+U+rVV10 may be too narrow, but a U on Mo or W can also open a gap in a crystal that is really a metal."]}, "run_times": {"this_property": ["r²SCAN+U+rVV10 finite-difference Γ-point phonons with their ground state (48 atoms, 3×3×3 k-mesh, spin-polarised): 38 min on 16 vCPUs (AMD EPYC).", "r²SCAN+U+rVV10 single point with Berry-phase polarisation, 41 runs (48 atoms, 3×3×3 k-mesh, spin-polarised): 44 s to 1.7 min each on 16 vCPUs (AMD EPYC), summing to 55 min.", "HSE06 single point (48 atoms, 6 k-points, spin-polarised): 30 min on 16 vCPUs (AMD EPYC).", "HSE06 DFPT permittivity and Born charges with their ground state (48 atoms, 6 k-points, further k-points of its own for the field's response, spin-polarised): 18 min on 32 vCPUs (AMD EPYC).", "PBEsol+U single point, 2 runs (48 atoms, 8 k-points, spin-polarised): 13 to 14 s each on 16 vCPUs.", "PBEsol+U search for the lowest filling of the orbitals (48 atoms, 4 k-points, spin-polarised, light settings): 2.3 min on 4 vCPUs (AMD EPYC).", "PBEsol+U relaxation, 3 runs (48 atoms, spin-polarised): from 18 s (8 k-points, 2 steps) to 79 s (8 k-points, 12 steps) on 16 vCPUs (AMD EPYC), summing to 2.0 min.", "PBEsol+U single point with band energies, 3 runs (48 atoms, 36 k-points, spin-polarised): from 35 s (bands at 10 k-points) to 84 s (bands at 38 k-points) on 16 vCPUs (AMD EPYC), summing to 3.3 min.", "PBEsol+U DFPT Γ-point phonons, permittivity and Born charges with their ground state (48 atoms, 18 k-points, further k-points of its own for the field's response, spin-polarised): 12 min on 16 vCPUs (AMD EPYC).", "Together these used 47 vCPU-hours."]}}